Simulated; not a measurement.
{"formula": "Sc2MgPd9", "space_group": "P4/mmm", "property": "orbital make-up of the electronic states", "method": {"name": "r²SCAN, with Löwdin's projections of the states", "program": "our DFT code", "known_error": "In our tests on 61 crystals, our DFT code and VASP agreed within 0.05 eV on a centre and 1 point on a share nine times in ten, but another choice of orbitals often changes a share by 10 to 60% of itself, and typically moves a centre by 0.1 eV, or by 0.3 for an early metal's d and 0.7 for a metal's p."}, "notes": ["Our DFT code projects the states on free atoms' orbitals, made orthogonal by Löwdin's method, and our own script averages over energy, so counts and shares are approximate.", "A shell's centre is the mean energy of the middle 80% of its filled states, over all its element's atoms, and its marks are the means around their 10% and 90% points. Its count includes its share of the bonds, so a formally empty shell has one too.", "Energies are from the Fermi level, and states are counted down to −12 eV, or −17 for Sc 3d. A shell may have gaps between its marks, so its centre is a mean and needn't be a level. Weight in a distant band can pull a mark far out, and the centre too.", "Densities of states are of both spins, and are converged to about 5%, except beside narrow peaks and in dips. Those at the Fermi level are averaged over about 0.1 eV, so beside a steep edge they take in its tail.", "The rest of the states lies in shells that aren't named, such as most elements' outer s, or in no orbital, as between the atoms. Most metals' empty p shells aren't projected on, so their neighbours' counts and shares take in part of that weight.", "The d shell of Sc is wide enough to take in part of the neighbours' states, so its weight in the filled states and at the Fermi level can be too high."], "values": {"filled_shells": {"Sc 3d": {"electrons_per_atom": 1.7, "centre_eV": -2.59, "lower_mark_eV": -4.5, "upper_mark_eV": -0.4}, "Pd 4d": {"electrons_per_atom": 9.4, "centre_eV": -2.65, "lower_mark_eV": -4.3, "upper_mark_eV": -0.9}}, "states_at_the_fermi_level_per_eV_per_atom": 0.76, "mean_states_per_eV_per_atom_in_ranges_from_the_fermi_level": {"−1.5 to 0 eV": 1.16, "−0.3 to 0 eV": 1.1, "0 to 0.3 eV": 0.48, "0 to 1.5 eV": 0.22}, "shares_at_the_fermi_level_percent": {"Pd 4d": 70, "Sc 3d": 9, "the rest": 20}, "states_at_the_fermi_level_per_eV_per_atom_of_its_element": {"Sc 3d": 0.43, "Pd 4d": 0.71}}, "structure": {"cell": {"a": 3.959, "c": 11.894}, "sites": [["Sc", "2g", 0, 0, 0.3304], ["Mg", "1a", 0, 0, 0], ["Pd", "1c", 0.5, 0.5, 0], ["Pd", "2e", 0, 0.5, 0.5], ["Pd", "2h", 0.5, 0.5, 0.3336], ["Pd", "4i", 0, 0.5, 0.1656]], "relaxed_in": "r²SCAN", "starting_structure": "a calculated one from the Alexandria database"}, "ground_state": {"method": "r²SCAN", "program": "our DFT code", "energy_above_hull_meV_per_atom": 4, "magnetic_order": "none"}, "notes_on_the_results": {"notes": ["Within 1.5 eV of the Fermi level the density of states, per eV and atom and averaged over about 0.1 eV, is highest (2.28) at the lower end of that range. Within 1.5 eV of the Fermi level it is lowest (0.083) at +1.20 eV."]}, "run_times": {"this_property": ["Our DFT code, r²SCAN single point with density of states (12 atoms, 243 k-points, 1,734-point k-mesh for the density of states): 24 s on 16 vCPUs (AMD EPYC)."]}}